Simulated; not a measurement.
{"formula": "Ba2IrO4", "space_group": "I4/mmm", "property": "surface energy and work function", "of": {"face": "(0 0 1)", "termination": "O, with Ba at 0.12 Å beneath it as cut"}, "method": {"name": "r²SCAN on a slab", "program": "dft", "known_error": "In our r²SCAN tests on four faces of Fe and Ni, work functions were 0.25 to 1.0 eV too low, and Fe's mean surface energy matched measurement; other magnets' are untested."}, "notes": ["The slab was started in the crystal's magnetic order, and no other was tried at the face.", "The surface stress is rough: in our test on one face of a metal, it went from 0.8 to 1.9 N/m with the mesh and the thickness.", "The moments are sizes, for each element's outermost atoms, however deep those lie. Each is within a sphere whose radius is about 0.4 of its atom's shortest bond, so a change in that bond at the face changes the value by that alone.", "The cut breaks 12.4 Ba–O (2.68 Å) bonds per nm², for the two new faces together.", "The slab is bare and stoichiometric. A learned potential (PET-OMat) chose its cut and starting positions, from which r²SCAN relaxed it. A reconstruction may have been missed, and no other thickness was tried.", "The values leave out spin–orbit coupling.", "The remaining notes are on the crystal's structure and ground state.", "Without a U, r²SCAN can turn an insulating oxide or halide with moments into a metal.", "The magnetic orders were compared without spin–orbit coupling, which is strong on Ir, and can change which is lowest.", "r²SCAN can give a metal moments that are too large, or that the real one lacks, and can choose the wrong order."], "caution": "The crystal's structure or ground state is in some doubt; see the notes after the results.", "values": {"surface_energy_J_per_m2": 0.42, "work_function_eV": 1.92, "tensile_surface_stress_averaged_over_directions_N_per_m": 2.0, "outer_atoms_move_out_from_slab_middle_A": {"O": 0.02}, "moment_within_spheres_of_topmost_atoms_μB": {"Ir": 0.35}, "their_moment_within_spheres_in_the_crystal_μB": {"Ir": 0.4}}, "structure": {"cell": {"a": 4.013, "c": 13.364}, "sites": [["Ba", "4e", 0, 0, 0.3547], ["Ir", "2a", 0, 0, 0], ["O", "4c", 0, 0.5, 0], ["O", "4e", 0, 0, 0.1544]], "relaxed_in": "r²SCAN", "starting_structure": "a calculated one from the Materials Project", "slab": {"atoms": 28, "thickness_A": 13.4, "surface_cell": {"a": 5.68, "b": 5.68, "gamma": 90.0}}}, "ground_state": {"method": "r²SCAN", "program": "dft", "energy_above_hull_meV_per_atom": 14, "magnetic_order": "ferromagnetic", "kind_of_order_is_decided_in_this_method": false}, "notes_on_the_results": {"notes": ["Relaxing doubles the face's cell.", "The remaining notes are on the crystal's structure and ground state.", "The magnetic order is undecided, since the lowest states are too close to rank with confidence.", "Spin–orbit coupling takes the ground state's largest spin moment from 0.41 to 0.21 μB."]}, "run_times": {"this_property": ["The learned potential PET-OMat, first guess at the structure, which DFT may not use (7 atoms): 10 s on 4 vCPUs (AMD EPYC).", "The learned potential PET-OMat, screening and relaxations of candidate slabs, 3 runs (at most 96 atoms): from 41 s (1 face) to 3.5 min (13 faces) on 16 vCPUs (Intel Xeon), summing to 5.1 min.", "r²SCAN relaxation in a fixed cell, 5 runs (spin-polarised, cell with vacuum): from 2.9 min (28 atoms, 49 k-points, 7 steps) to 36 min (42 atoms, 25 k-points, 9 steps) on 16 vCPUs, summing to 84 min.", "r²SCAN single point, 8 runs (spin-polarised): from 57 s (7 atoms, 2,300 k-points) to 21 min (42 atoms, 56 k-points, cell with vacuum) on 16 vCPUs, summing to 42 min.", "Together these used 35 vCPU-hours.", "These runs were for 4 cuts of its faces together."]}}